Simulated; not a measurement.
{"formula": "CrRu3", "space_group": "Imm2", "property": "magnetic moments under pressure", "method": {"name": "r²SCAN, from cells of slightly less and more volume with the shape and atoms relaxed, at 0 K", "program": "dft", "known_error": "In our tests of r²SCAN on three strongly magnetic metals, the net moment's fall with pressure was within 12% of the measured one in two of them, but three times too small in YFe₂, and in 29 crystals whose d ln m/d ln V was 1 or more, another meta-GGA found no magnetic order in half, and typically differed by a factor of two in the rest."}, "notes": ["The remaining notes are on the crystal's structure and ground state.", "r²SCAN puts the magnetic metals Cr, Fe and Co too low in energy beside many of their compounds, so one that has been made can seem unstable, most of all where that element is among its competing phases.", "r²SCAN can give a metal moments that are too large, or that the real one lacks, and can choose the wrong order."], "caution": "The crystal's structure or ground state is in some doubt; see the notes after the results.", "structure": {"cell": {"a": 2.692, "b": 8.535, "c": 4.657}, "sites": [["Cr", "2a", 0, 0, 0], ["Ru", "2b", 0, 0.5, 0.0025], ["Ru", "4d", 0, 0.2486, 0.6722]], "relaxed_in": "r²SCAN", "starting_structure": "a calculated one from the Alexandria database"}, "values": {"log_moment_slope_with_log_volume": 2.62, "hydrostatic_bulk_modulus_GPa": 263}, "ground_state": {"method": "r²SCAN", "program": "dft", "energy_above_hull_meV_per_atom": 39, "magnetic_order": "antiferromagnetic"}, "notes_on_the_results": {"notes": ["With 2% less and more volume (steps of 0.02 in ln V), and the shape and atoms relaxed, in the same magnetic order, the pressure changes by +5.51 and −5.01 GPa, which is a bulk modulus of 263 GPa. Each 1% of volume changes a by 0.35%, b by 0.34% and c by 0.32%.", "The integral of the spin density's size, which is 0.85 μB per atom, changes by −5.31% when squeezed and by +5.16% when stretched, so d ln m/d ln V is 2.62.", "The remaining notes are on the crystal's structure and ground state.", "In its magnetic order, a distortion strains the crystal by up to 0.4% and shifts atoms by up to 0.04 Å, which is averaged out in the structure that is given."]}, "run_times": {"this_property": ["r²SCAN relaxation in a fixed cell, 7 runs (8 atoms, 900 k-points, spin-polarised): from 32 s (1 step) to 77 s (4 steps) on 16 vCPUs (Intel Xeon), summing to 7.1 min."]}}